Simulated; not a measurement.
{"material": "amorphous Al₇₅Si₂₅ oxynitride with 11% N", "family": "silicate glasses and oxynitrides", "design": {"base": "Al", "second": "Si", "second_percent": 25, "third": null, "third_percent": 0, "fourth": null, "fourth_percent": 0, "nitrogen": 11}, "nominal_atomic_percent": {"Al": 29.52, "N": 6.67, "O": 53.96, "Si": 9.84}, "method": "The learned potential PET-MAD-S 1.6 cooled 6 melts of about 101 atoms (starting temperature 3300 to 4300 K) at 72 to 95 K/ps, with its pressure corrected to DFT's, to 45% of their starting temperature, and then to 300 K in a few ps. r²SCAN+rVV10 then relaxed each glass's atoms and volume at 0 K. Springs kept the hot anions from pairing. So fast a quench leaves more disorder than a real glass has, and the composition may really crystallise or unmix. VASP then calculated the cells in r²SCAN+rVV10 at one k-point, without spin. A cell counts as relaxed if no force is over 0.15 eV/Å. A learned potential proposes how the ions follow a strain or a field, and directions in which it slides are pinned. That can leave one cell's modulus a fifth too high. The moduli are Voigt's averages, an upper bound. Neighbours are counted within 1.32 times the cation's usual distance to its three nearest anions, and their means are over the cations. The mean bond length averages each kind of bond's median. The formation energy is from the elements' crystals and molecules, whose runs had their own cutoff and k-meshes, with no correction. The electrons' responses are plain r²SCAN's. The spectrum is of independent electrons on a finer mesh, with the empty bands raised by HSE06's shift. Tauc's line is fitted where α is 30,000 to 200,000 per cm, and no gap is given where it ends well below the cells' lowest transitions. The index is at 633 nm, from ε∞ in a finite field, with that spectrum's dispersion.", "check_against_measurements": {"summary": "Against measurements on dense films and bulk glasses of oxides and oxynitrides, this method's mean error, and its root-mean-square error in a change, were: density 1% low and 5% (45 cases); Young's modulus 18% low and 21% (29 cases); index 1% high and 3% (34 cases); dielectric constant κ 3% low and 37% (76 cases); Tauc gap 13% low and 23% (31 cases, and 1 with no value). Over amorphous materials of all sorts, they were 1% high and 2% for 50 bond lengths, and 1% high and 13% for 53 coordination numbers. No formation energy or thermal conductivity was compared.", "properties": {"density": {"bar": "met", "least_change_taken_as_resolved": "12%"}, "Young's modulus": {"bar": "missed, with an error in a change of 21% (23% among films), against a bar of 11% and 64% for predicting no change", "least_change_taken_as_resolved": "26%"}, "refractive index": {"bar": "missed, with an error in a change of 4.1% among films, against a bar of 3.5% and 19% for predicting no change", "least_change_taken_as_resolved": "7%"}, "dielectric constant κ": {"bar": "missed, with an error in a change of 37% (45% among films), against a bar of 15% and 90% for predicting no change", "least_change_taken_as_resolved": "57%"}, "Tauc gap": {"bar": "missed, with an error in a change of 23%, against a bar of 9% and 39% for predicting no change", "least_change_taken_as_resolved": "26%"}, "mean bond length": {"bar": "missed, with an error in a change of 2.7% among films, against a bar of 2% and 22% for predicting no change", "least_change_taken_as_resolved": "4%"}, "mean coordination number": {"bar": "missed, with an error in a change of 13% (15% among films), against a bar of 10% and 69% for predicting no change", "least_change_taken_as_resolved": "17%"}}}, "density_g_per_cm3": {"mean": 3.039, "standard_error": 0.031, "cells": 6}, "youngs_modulus_gpa": {"mean": 156.4, "standard_error": 4.127, "cells": 6}, "refractive_index": {"mean": 1.685, "standard_error": 0.006, "cells": 4}, "static_dielectric_constant": {"mean": 7.548, "standard_error": 0.213, "cells": 4}, "tauc_gap_ev": {"mean": 5.589, "standard_error": 0.107, "cells": 4}, "mean_coordination": {"mean": 4.427, "standard_error": 0.023, "cells": 6}, "mean_bond_length_angstrom": {"mean": 1.786, "standard_error": 0.005, "cells": 6}, "formation_energy_ev_per_atom": {"mean": -2.91, "standard_error": 0.01, "cells": 6}, "reuss_lower_bound_on_youngs_modulus_gpa": 148.643, "neighbours": {"Al": {"N": {"number": 0.575, "median_distance_angstrom": 1.893}, "O": {"number": 3.983, "median_distance_angstrom": 1.817}}, "N": {"Al": {"number": 2.512, "median_distance_angstrom": 1.893}, "Si": {"number": 1.073, "median_distance_angstrom": 1.72}}, "O": {"Al": {"number": 2.18, "median_distance_angstrom": 1.817}, "Si": {"number": 0.606, "median_distance_angstrom": 1.633}}, "Si": {"N": {"number": 0.733, "median_distance_angstrom": 1.72}, "O": {"number": 3.3, "median_distance_angstrom": 1.633}}}, "spectrum": {"note": "Near and below the gap it includes the defect states that so fast a quench leaves.", "photon_energy_ev": [4.6, 5.1, 5.6, 6.1, 6.6, 7.1, 7.6, 8.1, 8.6], "epsilon_2": [0.006, 0.008, 0.032, 0.087, 0.215, 0.361, 0.597, 0.863, 1.136]}, "notes_on_the_results": {"remarks": ["HSE06's highest filled and lowest empty levels at Γ, which may be a defect's, lie 4.84, 4.99, 5.40, 4.51 eV apart in the cells. It puts the six levels on each side of the gap 1.02 eV further apart, on average, than r²SCAN does.", "Tauc's line is fitted to the cells' mean r²SCAN spectrum of independent electrons, raised by that much, where α is 30,000 to 200,000 cm⁻¹. α first reaches 10,000 cm⁻¹ at 5.85 eV and 100,000 cm⁻¹ at 7.45 eV.", "The cells' own indices are 1.699, 1.692, 1.673, 1.678, and those cells' mean density is 3.008 g/cm³."]}, "run_times": ["melt and quench on the learned potential PET-MAD-S 1.6 (with VASP's single points, to correct its pressure), 6 runs (99 to 104 atoms): 6,031 to 8,947 s each on 4 vCPUs (AMD EPYC).", "r²SCAN+rVV10 relaxation in VASP, 6 runs (99 to 104 atoms): 223 to 362 s each on 16 vCPUs (AMD EPYC, Intel Xeon).", "r²SCAN response to a field in VASP, 4 runs (99 to 104 atoms): 355 to 1,108 s each on 16 vCPUs (AMD EPYC, Intel Xeon).", "r²SCAN+rVV10 force constants in VASP, 4 runs (99 to 104 atoms): 479 to 690 s each on 16 vCPUs (AMD EPYC).", "r²SCAN+rVV10 elastic constants in VASP, 6 runs (99 to 104 atoms): 486 to 830 s each on 16 vCPUs (AMD EPYC, Intel Xeon).", "HSE06 levels in VASP, 4 runs (99 to 104 atoms): 98 to 134 s each on 16 vCPUs (AMD EPYC).", "r²SCAN optical spectrum in VASP, 4 runs (99 to 104 atoms): 293 to 528 s each on 16 vCPUs (AMD EPYC, Intel Xeon)."]}